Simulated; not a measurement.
{"formula": "Fe5W(PO4)6", "space_group": "P1", "property": "electric field gradients and quadrupole couplings", "method": {"name": "r²SCAN+U (U = 2.5 eV on Fe and 3 eV on W)", "program": "dft", "known_error": "In our tests on 74 crystals, none a known magnet or with a U, 83 quadrupole couplings lay typically 10% from the measured ones, but small ones can be far off, and in four salts with nearly degenerate d orbitals Fe's Mössbauer splittings were mostly 1.6 to 3 times too large."}, "notes": ["The gradients are for atoms at rest. Vzz is the tensor's principal value of largest size. A coupling is the size of eQVzz/h, for the isotope's tabulated quadrupole moment Q (Stone, IAEA, INDC(NDS)-0833, 2021). A site's number counts its element's sites in the structure's order.", "Spin–orbit coupling is left out, which can move the gradients at and beside W. In our tests it moved some heavy elements' by next to nothing, and Bi's in Bi₂Se₃ by over half.", "We haven't compared a gradient at W with measurement, so the known error doesn't cover it.", "The gradients are those of the magnetic state, whose order, uneven filling of the orbitals or slight distortion can give a site a gradient or an asymmetry that the structure's symmetry forbids. Where it makes a site's atoms differ, the largest is given. An NQR line leaves out the hyperfine field of that order, which would split it.", "The remaining notes are on the crystal's structure and ground state.", "The gap in r²SCAN+U may be too narrow, but a U on Mo or W can also open a gap in a crystal that is really a metal.", "The magnetic orders were compared without spin–orbit coupling, which is strong on W, and can change which is lowest.", "r²SCAN+U can choose the wrong magnetic order, or give one to a crystal that really has none.", "With a U, an order of the d orbitals can distort a crystal far more than it really does."], "caution": "The crystal's structure or ground state is in some doubt; see the notes after the results.", "values": {"sites": {"Fe1": {"Vzz_1e21_V_per_m2": 2.04, "asymmetry": 0.32}, "Fe2": {"Vzz_1e21_V_per_m2": 21.3, "asymmetry": 0.25}, "Fe3": {"Vzz_1e21_V_per_m2": 1.17, "asymmetry": 0.55}, "Fe4": {"Vzz_1e21_V_per_m2": 21.2, "asymmetry": 0.4}, "Fe5": {"Vzz_1e21_V_per_m2": 1.46, "asymmetry": 0.47}, "W": {"Vzz_1e21_V_per_m2": -34.3, "asymmetry": 0.11}, "P1": {"Vzz_1e21_V_per_m2": 3.89, "asymmetry": 0.35}, "P2": {"Vzz_1e21_V_per_m2": 2.97, "asymmetry": 0.35}, "P3": {"Vzz_1e21_V_per_m2": 3.76, "asymmetry": 0.41}, "P4": {"Vzz_1e21_V_per_m2": 3.24, "asymmetry": 0.3}, "P5": {"Vzz_1e21_V_per_m2": 3.71, "asymmetry": 0.52}, "P6": {"Vzz_1e21_V_per_m2": 3.12, "asymmetry": 0.34}, "O1": {"Vzz_1e21_V_per_m2": 10.3, "asymmetry": 0.12, "Vzz_axis": "towards a neighbouring P", "isotope": "17O", "quadrupole_coupling_size_MHz": 6.36, "highest_NQR_line_MHz": 1.9}, "O2": {"Vzz_1e21_V_per_m2": 9.37, "asymmetry": 0.54, "Vzz_axis": "towards a neighbouring P", "isotope": "17O", "quadrupole_coupling_size_MHz": 5.8, "highest_NQR_line_MHz": 1.65}, "O3": {"Vzz_1e21_V_per_m2": 9.74, "asymmetry": 0.63, "Vzz_axis": "towards a neighbouring P", "isotope": "17O", "quadrupole_coupling_size_MHz": 6.03, "highest_NQR_line_MHz": 1.7}, "O4": {"Vzz_1e21_V_per_m2": 10.6, "asymmetry": 0.29, "Vzz_axis": "towards a neighbouring P", "isotope": "17O", "quadrupole_coupling_size_MHz": 6.53, "highest_NQR_line_MHz": 1.93}, "O5": {"Vzz_1e21_V_per_m2": 9.9, "asymmetry": 0.11, "Vzz_axis": "towards a neighbouring P", "isotope": "17O", "quadrupole_coupling_size_MHz": 6.13, "highest_NQR_line_MHz": 1.83}, "O6": {"Vzz_1e21_V_per_m2": 9.42, "asymmetry": 0.55, "Vzz_axis": "towards a neighbouring P", "isotope": "17O", "quadrupole_coupling_size_MHz": 5.83, "highest_NQR_line_MHz": 1.66}, "O7": {"Vzz_1e21_V_per_m2": 9.75, "asymmetry": 0.66, "Vzz_axis": "towards a neighbouring P", "isotope": "17O", "quadrupole_coupling_size_MHz": 6.03, "highest_NQR_line_MHz": 1.69}, "O8": {"Vzz_1e21_V_per_m2": 10.1, "asymmetry": 0.18, "Vzz_axis": "towards a neighbouring P", "isotope": "17O", "quadrupole_coupling_size_MHz": 6.28, "highest_NQR_line_MHz": 1.87}, "O9": {"Vzz_1e21_V_per_m2": 10.5, "asymmetry": 0.3, "Vzz_axis": "towards a neighbouring P", "isotope": "17O", "quadrupole_coupling_size_MHz": 6.49, "highest_NQR_line_MHz": 1.91}, "O10": {"Vzz_1e21_V_per_m2": 9.55, "asymmetry": 0.58, "Vzz_axis": "towards a neighbouring P", "isotope": "17O", "quadrupole_coupling_size_MHz": 5.91, "highest_NQR_line_MHz": 1.68}, "O11": {"Vzz_1e21_V_per_m2": 9.36, "asymmetry": 0.67, "Vzz_axis": "towards a neighbouring P", "isotope": "17O", "quadrupole_coupling_size_MHz": 5.8, "highest_NQR_line_MHz": 1.62}, "O12": {"Vzz_1e21_V_per_m2": 10.2, "asymmetry": 0.17, "Vzz_axis": "towards a neighbouring P", "isotope": "17O", "quadrupole_coupling_size_MHz": 6.29, "highest_NQR_line_MHz": 1.88}, "O13": {"Vzz_1e21_V_per_m2": 10.4, "asymmetry": 0.28, "Vzz_axis": "towards a neighbouring P", "isotope": "17O", "quadrupole_coupling_size_MHz": 6.47, "highest_NQR_line_MHz": 1.91}, "O14": {"Vzz_1e21_V_per_m2": 9.49, "asymmetry": 0.66, "Vzz_axis": "towards a neighbouring P", "isotope": "17O", "quadrupole_coupling_size_MHz": 5.88, "highest_NQR_line_MHz": 1.64}, "O15": {"Vzz_1e21_V_per_m2": 9.53, "asymmetry": 0.54, "Vzz_axis": "towards a neighbouring P", "isotope": "17O", "quadrupole_coupling_size_MHz": 5.9, "highest_NQR_line_MHz": 1.68}, "O16": {"Vzz_1e21_V_per_m2": 10.3, "asymmetry": 0.14, "Vzz_axis": "towards a neighbouring P", "isotope": "17O", "quadrupole_coupling_size_MHz": 6.35, "highest_NQR_line_MHz": 1.9}, "O17": {"Vzz_1e21_V_per_m2": 10.1, "asymmetry": 0.18, "Vzz_axis": "towards a neighbouring P", "isotope": "17O", "quadrupole_coupling_size_MHz": 6.28, "highest_NQR_line_MHz": 1.87}, "O18": {"Vzz_1e21_V_per_m2": 9.5, "asymmetry": 0.64, "Vzz_axis": "towards a neighbouring P", "isotope": "17O", "quadrupole_coupling_size_MHz": 5.88, "highest_NQR_line_MHz": 1.65}, "O19": {"Vzz_1e21_V_per_m2": 9.52, "asymmetry": 0.55, "Vzz_axis": "towards a neighbouring P", "isotope": "17O", "quadrupole_coupling_size_MHz": 5.89, "highest_NQR_line_MHz": 1.68}, "O20": {"Vzz_1e21_V_per_m2": 9.94, "asymmetry": 0.13, "Vzz_axis": "towards a neighbouring P", "isotope": "17O", "quadrupole_coupling_size_MHz": 6.15, "highest_NQR_line_MHz": 1.84}, "O21": {"Vzz_1e21_V_per_m2": 10.3, "asymmetry": 0.12, "Vzz_axis": "towards a neighbouring P", "isotope": "17O", "quadrupole_coupling_size_MHz": 6.37, "highest_NQR_line_MHz": 1.91}, "O22": {"Vzz_1e21_V_per_m2": 9.79, "asymmetry": 0.67, "Vzz_axis": "towards a neighbouring P", "isotope": "17O", "quadrupole_coupling_size_MHz": 6.06, "highest_NQR_line_MHz": 1.69}, "O23": {"Vzz_1e21_V_per_m2": 9.54, "asymmetry": 0.68, "Vzz_axis": "towards a neighbouring P", "isotope": "17O", "quadrupole_coupling_size_MHz": 5.91, "highest_NQR_line_MHz": 1.65}, "O24": {"Vzz_1e21_V_per_m2": 9.91, "asymmetry": 0.11, "Vzz_axis": "towards a neighbouring P", "isotope": "17O", "quadrupole_coupling_size_MHz": 6.14, "highest_NQR_line_MHz": 1.84}}}, "structure": {"cell": {"a": 8.447, "b": 8.522, "c": 8.527, "alpha": 60.73, "beta": 61.03, "gamma": 61.02}, "sites": [["Fe", "1a", 0, 0, 0], ["Fe", "1a", 0.1407, 0.1432, 0.1412], ["Fe", "1a", 0.5007, 0.5021, 0.501], ["Fe", "1a", 0.6428, 0.6457, 0.6446], ["Fe", "1a", 0.7858, 0.7906, 0.7906], ["W", "1a", 0.287, 0.2899, 0.2895], ["P", "1a", 0.0969, 0.6934, 0.3984], ["P", "1a", 0.1886, 0.6076, 0.8917], ["P", "1a", 0.3967, 0.0997, 0.694], ["P", "1a", 0.603, 0.8934, 0.1889], ["P", "1a", 0.6936, 0.3989, 0.1004], ["P", "1a", 0.8895, 0.1906, 0.607], ["O", "1a", 0.0289, 0.6369, 0.8363], ["O", "1a", 0.0547, 0.2129, 0.4067], ["O", "1a", 0.0874, 0.8828, 0.2342], ["O", "1a", 0.1443, 0.531, 0.3277], ["O", "1a", 0.1473, 0.7587, 0.963], ["O", "1a", 0.2087, 0.4082, 0.0579], ["O", "1a", 0.2346, 0.0859, 0.8849], ["O", "1a", 0.2534, 0.6452, 0.4675], ["O", "1a", 0.3255, 0.1446, 0.5321], ["O", "1a", 0.3854, 0.5884, 0.7362], ["O", "1a", 0.4011, 0.0586, 0.21], ["O", "1a", 0.4628, 0.2578, 0.6451], ["O", "1a", 0.532, 0.3254, 0.1462], ["O", "1a", 0.5535, 0.906, 0.7007], ["O", "1a", 0.5853, 0.7359, 0.3831], ["O", "1a", 0.6322, 0.8402, 0.0296], ["O", "1a", 0.6444, 0.4648, 0.2575], ["O", "1a", 0.6973, 0.5562, 0.9075], ["O", "1a", 0.7337, 0.386, 0.5855], ["O", "1a", 0.7545, 0.9668, 0.1479], ["O", "1a", 0.836, 0.0304, 0.6369], ["O", "1a", 0.8863, 0.237, 0.0887], ["O", "1a", 0.9012, 0.699, 0.5535], ["O", "1a", 0.9613, 0.1505, 0.7583]], "relaxed_in": "r²SCAN+U (U = 2.5 eV on Fe and 3 eV on W)", "starting_structure": "a calculated one from the Materials Project"}, "ground_state": {"method": "r²SCAN+U", "program": "dft", "energy_above_hull_meV_per_atom": 25, "magnetic_order": "ferrimagnetic", "kind_of_order_is_decided_in_this_method": false}, "notes_on_the_results": {"notes": ["By Löwdin's projections, O13's p orbital along the axis of Vzz holds 1.52 electrons, and the two across it 1.76 each on average; O4's p orbital along the axis of Vzz holds 1.52 electrons, and the two across it 1.76 each on average; O9's p orbital along the axis of Vzz holds 1.52 electrons, and the two across it 1.76 each on average. These counts move charge from anions to cations, so they compare only between sites with like neighbours, and to about 0.03 electron. In our tests such counts followed large changes of a gradient, but not always those of about 10%.", "The remaining notes are on the crystal's structure and ground state.", "The crystal's structure is within 0.1 Å of space group R3.", "The crystal's relaxation began in space group R3 with 36 atoms in the primitive cell, and didn't keep that symmetry.", "The magnetic order is undecided, since the lowest states are too close to rank with confidence.", "The electrons with a U may settle in several states, and this is the lowest that a search found in this cell."]}, "run_times": {"this_property": ["r²SCAN+U single point with electric field gradients (36 atoms, 90 k-points, spin-polarised): 3.7 min on 16 vCPUs (AMD EPYC).", "r²SCAN+U single point (36 atoms, 90 k-points, spin-polarised): 4.1 min on 16 vCPUs (AMD EPYC).", "Together these used 2.1 vCPU-hours."]}}